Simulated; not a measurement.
{"formula": "Ag3Br2Cl4", "space_group": "C2/m", "property": "refractive index and optical absorption", "method": {"name": "r²SCAN+rVV10 by independent particles, moved to HSE06's gap, without excitons, local fields, phonons or spin–orbit coupling", "program": "dft", "known_error": "We have no test on magnets, and in our tests on 54 other crystals with direct gaps over 1.2 eV, it missed the refractive index measured below the gap by 3% on average."}, "notes": ["The onsets share the error of HSE06's gap. We have no test on such magnets, and in our tests on 44 magnetic insulators of 3d metals HSE06 missed the measured gap by 0.7 eV on average.", "The remaining notes are on the crystal's structure and ground state.", "Without a U, the gap in r²SCAN+rVV10 of a compound with moments on an open d shell can be several times too narrow.", "r²SCAN+rVV10 can choose the wrong magnetic order, or give one to a crystal that really has none."], "caution": "Some of these results are doubtful; see the notes after them.", "values": {"refractive_index_at_long_wavelengths": 2.57, "electronic_permittivity": 6.62, "refractive_index_at_589_nm": 1.92, "refractive_index_at_589_nm_by_polarisation": {"along b": 1.29, "at 22° from a": 1.89, "at 41° from c": 2.42}, "birefringence_at_long_wavelengths": 1.08, "birefringence_at_589_nm": 1.129, "abbe_number": null, "onset_of_direct_absorption_at_1_per_μm_eV": 1.43, "onset_above_band_gap_eV": 0.29, "onset_of_direct_absorption_at_10_per_μm_eV": 1.43, "direct_absorption_at_589_nm_per_μm": 1.0, "efficiency_of_an_ideal_solar_cell_0.5_μm_thick_by_direct_absorption_percent": 23.4}, "structure": {"cell": {"a": 7.054, "b": 11.698, "c": 5.816, "beta": 108.95}, "sites": [["Ag", "2a", 0, 0, 0], ["Ag", "4e", 0.25, 0.25, 0], ["Br", "4i", 0.3933, 0, 0.7977], ["Cl", "8j", 0.1474, 0.1486, 0.3052]], "relaxed_in": "r²SCAN+rVV10", "starting_structure": "a calculated one from the Alexandria database"}, "ground_state": {"method": "r²SCAN+rVV10", "program": "dft", "energy_above_hull_meV_per_atom": 95, "magnetic_order": "antiferromagnetic"}, "notes_on_the_results": {"notes": ["Every transition is moved up by 0.93 eV, which makes the least direct gap 1.43 eV, as in HSE06. The band gap in HSE06 is 1.14 eV, and without phonons nothing is absorbed between the two.", "The transition across r²SCAN+rVV10's least direct gap is forbidden or nearly so: its Kane energy 2|p|²/m is under 0.01 eV. No transition at that point up to 3.0 eV higher has a mean Kane energy of 1 eV. But absorption is strong just above that gap, so the transition across the least direct gap doesn't describe the edge.", "The polarisations' onsets lie close together: their spread, from where one reaches 1 per μm to where all do, is 0.03 eV.", "Up to 8 eV, the mean ε₂, smoothed by 0.1 eV, has peaks of 14 at 1.5 eV, 5.4 at 2.7 eV, 2.3 at 3.8 eV and 3.9 at 7.2 eV.", "Light of 589 nm lies above the direct gap, so the index there is the real part of a complex one, which we haven't tested and which can change fast with the wavelength. The mean index rises by 1.7723 from 656 to 486 nm, for an Abbe number of 0.5, which doesn't count, since the crystal absorbs at or near those wavelengths.", "Sunlight (AM1.5G) offers 42.9 mA/cm² above the band gap of 1.14 eV, of which a film 500 nm thick on a mirror, with no reflection at its front, absorbs 30.4 by direct transitions. With only the radiative loss of a perfect absorber with that gap, a film's efficiency would be 23.4%. That is as uncertain as the absorption near the edge.", "The shift exceeds the gap that it corrects, so the strength of the absorption near the edge is uncertain. Where that absorption is strong, the index is uncertain too, even at long wavelengths. In a magnet one shift for all transitions is crude, and those within an ion's own shell, which colour many such crystals, are missing. Local fields would lower the index and the absorption most for light polarised perpendicular to its layers. In our tests on four layered semiconductors, that index less the one within the layers was 0.2 to 0.6 too high, so a large birefringence may be half the real one, and a small one many times too small or of the wrong sign."]}, "run_times": {"this_property": ["HSE06 single point with band energies (18 atoms, 18 k-points, bands at 8 k-points, spin-polarised): 1.7 min on 16 vCPUs (Intel Xeon).", "r²SCAN+rVV10 single point with independent-particle optics (18 atoms, 240 k-points, 120-point k-mesh for the optics, 182 bands, k·p interpolation between the k-points, spin-polarised): 1.8 min on 16 vCPUs (Intel Xeon).", "r²SCAN+rVV10 single point with independent-particle optics (18 atoms, 240 k-points, 1 k-point for the optics, 23 empty bands, spin-polarised): 2.0 min on 16 vCPUs (Intel Xeon).", "Together these used 87 vCPU-minutes."]}}